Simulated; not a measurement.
{"formula": "GeI2", "space_group": "P-3m1", "property": "the gap's shift by zero-point motion and by warming, and its slope", "method": {"name": "the gap with temperature, starting from the crystal as relaxed in r²SCAN+rVV10", "program": "VASP 6.6.1; our DFT code; the learned potential PET-OMAD; the learned potential PET-MAD", "settings": {"functional": "r2SCAN"}, "run_in": "r²SCAN", "in_general": "Second-order perturbation theory (Allen, Heine and Cardona, non-adiabatic) shifts the ground state's band edges by PBEsol's or r²SCAN's harmonic phonons, corrected for long polar waves. Thermal expansion comes from a learned potential, which relaxes the crystal itself, and its effect from the ground state's method. Anharmonicity, spin–orbit coupling and excitons are omitted. PBE's zero-point shifts mostly lie within 25% of measured ones (Miglio and others, 2020), and slopes are usually too gentle. A run that names no functional takes r²SCAN where the tool allows that for the crystal, and otherwise PBEsol. In our tests on 15 crystals, r²SCAN's zero-point shifts were 40% over measured ones at the median. PBEsol's shifts are ABINIT's or Quantum ESPRESSO 7.5's, with our own pseudopotentials. r²SCAN's are VASP's, from displaced supercells. Our scripts join the sums and work out α, the expansion, supercells' force constants and, outside ABINIT, the longest waves."}, "caution": "Some of these results are doubtful; see the notes after them.", "structure": {"cell": {"a": 4.223, "c": 6.895}, "sites": [["Ge", "1a", 0, 0, 0], ["I", "2d", "1/3", "2/3", 0.2534]], "relaxed_in": "r²SCAN+rVV10", "starting_structure": "a calculated one from the Materials Cloud three-dimensional crystals database, as copied in the data set Massive Atomic Diversity"}, "values": {"zero-point_shift_of_the_gap_with_r²SCAN's_phonons_in_meV": null, "shift_of_the_gap_at_300_K_from_the_static_crystal's_with_r²SCAN's_phonons_in_meV": null, "change_of_the_gap_with_temperature_near_300_K_with_r²SCAN's_phonons_in_meV/K": null, "change_of_the_gap_with_temperature_near_300_K_at_a_fixed_lattice_with_r²SCAN's_phonons_in_meV/K": -0.633, "zero-point_shift_of_the_gap_at_a_fixed_lattice_with_r²SCAN's_phonons_in_meV": -134, "shift_of_the_gap_at_300_K_at_a_fixed_lattice_with_r²SCAN's_phonons_in_meV": -281, "band_gap_at_300_K_with_r²SCAN's_phonons_in_eV": null, "Fröhlich_coupling_α_of_the_more_strongly_coupled_carrier_with_r²SCAN's_phonons": 3.8}, "notes_on_the_results": {"notes": ["The gap with temperature, by the non-adiabatic theory of Allen, Heine and Cardona in VASP, with r²SCAN's electrons and harmonic phonons in the ground state's own cell. Between the ground state's band edges this calculation has a gap of 2.21 eV.", "At a fixed lattice, zero-point motion moves the valence edge (at a point near k = (0.1, 0, 0.42)) by +92 meV and the conduction edge (at A) by −42, and so the gap by −134. At 300 K these are +175, −105 and −281 meV.", "For comparison, the long-range field of polar phonons alone would bind a hole by 67 meV (α = 3.8, with ⟨√m⟩² = 1.6 electron masses), and an electron by 30 meV (α = 1.8, with ⟨√m⟩² = 0.35 electron masses). That is Fröhlich's αħω, with ε∞ = 7.4, ε₀ = 43.6 and a mean polar phonon of 18 meV. The Born charges and ε∞ are by perturbation theory in our DFT code, with r²SCAN.", "The phonons' mean energy is 10 meV. The atoms' root mean square displacements along one axis at 0 and 300 K are, in pm: Ge 5.7 and 16.8; I 4.6 and 13.8.", "The crystal distorts, or has imaginary modes at rest or under a slight strain, in the learned potential PET-OMAD, which relaxes the structure in place of DFT. The thermal expansion is by the quasi-harmonic approximation to first order, in the learned potential PET-MAD, on a structure that the potential relaxed and DFT didn't. Put on the ground state's own cell, it changes the volume by +0.55% at 0 K and +4.01% at 300 K, by which temperature it has changed a by +1.39% and c by +1.18%. In r²SCAN+rVV10 that moves the gap by +1 and +13 meV, with a slope of +0.044 meV/K near 300 K. That expansion may be far off, as the learned potential that gives it has no dispersion, which layers, chains and molecules need.", "At a fixed lattice, the gap changes by −0.633 meV/K near 300 K. With the expansion's +1 and +13 meV, its shifts at 0 and 300 K would be −134 and −268 meV, with a slope of −0.589 meV/K, but those totals count as no value.", "The phonons were calculated in one supercell, of 54 atoms and with one wave vector for its electrons, and interpolated to a mesh of 24×24×20, with a correction for longer polar waves. Halving that mesh moves the shifts at 0 and 300 K by 9 and 6 meV, and the slope by 0.07 meV/K. The sum's broadening, of 20 meV, makes the polar phonons' part of the slope a tenth or two too steep. Spin–orbit coupling is left out, which with I can change an edge and its shift."]}, "run_times": {"this_calculation": ["Our DFT code, r²SCAN single point (3 atoms, 196 k-points): 5 s on 4 vCPUs (AMD EPYC).", "Our DFT code, r²SCAN DFPT permittivity and Born charges with their ground state (3 atoms, 196 k-points, further k-points of its own for the field's response): 13 s on 4 vCPUs (AMD EPYC).", "The learned potential PET-OMAD, relaxation, and quasi-harmonic phonons in supercells (3-atom unit cell): 38 s on 4 vCPUs (AMD EPYC).", "The learned potential PET-MAD, relaxation, and quasi-harmonic phonons in supercells (3-atom unit cell): 49 s on 4 vCPUs (AMD EPYC).", "Our DFT code, r²SCAN+rVV10 single point, 4 runs (3 atoms, 450 k-points): 5 s each on 4 vCPUs (AMD EPYC), summing to 20 s.", "Our DFT code, r²SCAN+rVV10 single point with band energies, 6 runs (3 atoms): from 3 s to 4 s (both of those: 144 k-points, bands at 48 k-points) on 4 vCPUs (AMD EPYC), summing to 19 s."]}}